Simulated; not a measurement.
{"formula": "Cs2BaCd2S4", "space_group": "C2/m", "property": "relaxed structure and formation energy", "method": {"name": "r²SCAN+rVV10", "program": "dft"}, "notes": ["A learned potential took the relaxation's first steps, and DFT finished it. No distortion of lower symmetry was looked for, except any that an order of spins or orbitals brings, so the crystal may be unstable against one.", "The hull is built from a list of measured and predicted phases of these elements, in the same method. Most of those were relaxed by a learned potential and then loosely by DFT, which in a few left the potential's cell as it was.", "A label such as S1 counts that element's sites, in the structure's order.", "The formation energy is relative to bcc Cs, bcc Ba, hcp Cd and orthorhombic S₈.", "Our list of phases has no other structure of this formula, so none was compared.", "The gap in r²SCAN+rVV10 is typically 20 to 30% too narrow, by our tests."], "structure": {"cell": {"a": 16.767, "b": 4.356, "c": 8.27, "beta": 110.31}, "sites": [["Cs", "4i", 0.1266, 0, 0.542], ["Ba", "2a", 0, 0, 0], ["Cd", "4i", 0.3283, 0, 0.0274], ["S", "4i", 0.2075, 0, 0.1626], ["S", "4i", 0.4733, 0, 0.244]], "relaxed_in": "r²SCAN+rVV10", "before_relaxation": {"source": "a calculated one from the Alexandria database", "space_group": "C2/m", "cell": {"a": 17.079, "b": 4.421, "c": 8.474, "beta": 110.48}, "sites": [["Cs", "4i", 0.1251, 0, 0.546], ["Ba", "2a", 0, 0, 0], ["Cd", "4i", 0.3281, 0, 0.0282], ["S", "4i", 0.2074, 0, 0.1595], ["S", "4i", 0.473, 0, 0.2405]]}}, "values": {"formation_energy_eV_per_atom": -1.411, "energy_above_hull_meV_per_atom": 11, "cohesive_energy_eV_per_atom": 3.49, "band_gap_eV": 2.23, "gap_is_direct": false, "least_direct_gap_eV": 2.25, "density_g_per_cm3": 4.43, "volume_Å3_per_atom": 31.47, "magnetic_order": "none", "dimensions_of_bonding": 3, "is_polar": false, "nearest_neighbours_Å": {"Cd–S": 2.47, "Ba–S": 3.11, "Cs–S": 3.57}, "neighbours": {"Cs": "7 S at 3.57 to 3.83 Å", "Ba": "6 S (4 at 3.11 and 2 at 3.27 Å) [BaS₆ octahedron, angles 84 to 96°]", "Cd": "4 S (1 at 2.47 and 3 at 2.63 Å) [CdS₄ tetrahedron, angles 102 to 114°]", "S1": "3 Cd at 2.63 Å, 1 Ba at 3.27 Å and 3 Cs (2 at 3.71 and 1 at 3.83 Å)", "S2": "1 Cd at 2.47 Å, 2 Ba at 3.11 Å and 4 Cs (2 at 3.57 and 2 at 3.61 Å)"}, "shortest_distances_of_other_pairs_Å": {"Cd–Cd": 3.32, "Ba–Cd": 3.68}, "lowest_mixture_of_other_formulas": [{"formula": "Cs2CdS2", "space_group": "Ibam", "share_of_atoms": 0.417, "formation_energy_eV_per_atom": -1.222, "structure_is_from": "OQMD"}, {"formula": "Ba2CdS3", "space_group": "Pnma", "share_of_atoms": 0.333, "formation_energy_eV_per_atom": -1.934, "structure_is_from": "the Materials Project"}, {"formula": "Cs2Cd3S4", "space_group": "Ibam", "share_of_atoms": 0.25, "formation_energy_eV_per_atom": -1.071, "structure_is_by_analogy": true}], "energy_above_that_mixture_meV_per_atom": 11}, "notes_on_the_results": {"notes": ["Through its 6 S, Ba shares edges with 2 Ba and 4 Cd, and corners with 2 Cd. Through its 4 S, Cd shares edges with 2 Ba and 2 Cd, and corners with 1 Ba and 2 Cd (Cd–S–Cd 112°). That count leaves out Cs.", "No moments survive from a start with parallel spins.", "The band gap is indirect, from a point near k = (0.08, 0.13, 0) to Γ. At their nearest, the two edges' k-points lie 0.20 Å⁻¹ apart. The least direct gap lies at Γ. Here k is in the reciprocal axes of the conventional cell."], "on_the_method": {"known_error": "On compounds with a large volume per atom in our tests, it missed measured formation enthalpies by 0.06 eV per atom and volumes by 1.7% on average. Its competing phases and elements may have used any of our builds. Put on one zero, their energies agreed within 0.13 meV per atom in nine of ten, but about one magnetic run in fifty ended in another state."}}, "run_times": {"relaxation_and_ground_state": ["The learned potential PET-MAD, first guess at the structure, which DFT may not use (9 atoms): 11 s on 4 vCPUs (AMD EPYC).", "r²SCAN+rVV10 single point, 2 runs (9 atoms): 18 s (36 k-points, spin-polarised) and 26 s (144 k-points) on 4 vCPUs (Intel Xeon).", "r²SCAN+rVV10 relaxation (9 atoms, 36 k-points, 5 steps): 13 s on 16 vCPUs (Intel Xeon).", "r²SCAN+rVV10 single point with band energies, 2 runs (9 atoms, 36 k-points): 11 s (bands at 86 k-points) and 12 s (bands at 53 k-points) on 16 vCPUs (Intel Xeon).", "Together these used 13 vCPU-minutes."]}}